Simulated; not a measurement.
{"formula": "Cr3IrN", "space_group": "Pm-3m", "property": "core-level shift in X-ray photoemission", "of": {"line": "N 1s", "reference": "TiN, in space group 225"}, "method": {"name": "r²SCAN without spin–orbit coupling, with a core electron lifted to the Fermi level on one atom in a supercell of 40 atoms, and the valence electrons relaxed (ΔSCF). Our own script subtracts the reference crystal's result", "program": "VASP 6.6.1", "known_error": "Our only tests on magnets were ten lines of Fe, Co, Ni, NiO, Co₃Sn₂S₂, CuBi₂O₄ and VN (to which r²SCAN gives moments), of which divalent Cu's lay 1.5 eV below the measured one, and the others from 0.7 below to 0.4 above, while in ionic oxides without moments most lines were about 1 eV too high."}, "notes": ["The spins were started in the crystal's ferrimagnetic order. The reference, TiN, is calculated with no moments allowed, so any shift includes what the moments themselves do.", "A positive shift is a higher binding energy than the reference's. The initial-state part is from the level's depth in the ground state, and the screening part is positive where the hole is screened less well than in the reference. Satellites, vibrations and surfaces are left out.", "The level's depth is from the crystal's own cell, and the screening part from two runs of the supercell with the same settings, with the hole and without. There the hole's atom is a species of its own, and the others may have softer PAW files.", "The reference was calculated at its measured structure.", "The remaining notes are on the crystal's structure and ground state.", "r²SCAN can give a metal moments that are too large, or that the real one lacks, and can choose the wrong order.", "r²SCAN puts the magnetic metals Cr, Fe and Co too low in energy beside many of their compounds, so this crystal's energy above the hull may be too high."], "caution": "The crystal's structure or ground state is in some doubt; see the notes after the results.", "structure": {"cell": {"a": 3.881}, "sites": [["Cr", "3c", 0, 0.5, 0.5], ["Ir", "1a", 0, 0, 0], ["N", "1b", 0.5, 0.5, 0.5]], "relaxed_in": "r²SCAN", "starting_structure": "a calculated one from the Materials Project"}, "values": {"binding_energy_from_the_fermi_level_eV": 397.18, "binding_energy_shift_eV": 0.01, "initial_state_part_eV": -0.07, "screening_part_eV": 0.08, "counted_from": "the Fermi level", "reference_counted_from": "the Fermi level"}, "ground_state": {"method": "r²SCAN", "program": "our DFT code", "energy_above_hull_meV_per_atom": 94, "magnetic_order": "ferrimagnetic"}, "notes_on_the_results": {"notes": ["The remaining notes are on the crystal's structure and ground state.", "A non-collinear magnetic order, of which none was calculated, is likely to be lower.", "In its magnetic order, a distortion strains the crystal by up to 0.2%, which is averaged out in the structure that is given."]}, "run_times": {"this_property": ["VASP, r²SCAN ground state with its core levels, 2 runs: 46 s (2 atoms, 22×22×22 k-mesh) and 2.1 min (5 atoms, 1,458 k-points, spin-polarised) on 16 vCPUs (AMD EPYC).", "VASP, r²SCAN ΔSCF core-level binding energy from a ground state and a core-hole run, 2 runs: 6.1 min (54 atoms, 4×4×4 k-mesh) and 11 min (40 atoms, 45 k-points, spin-polarised) on 16 vCPUs (AMD EPYC).", "Together these used 5.3 vCPU-hours.", "Its runs, timed or not, include those on its reference."]}}